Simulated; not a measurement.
{"formula": "FeC4O4·2H2O", "space_group": "R-3", "property": "refractive index and optical absorption", "method": {"name": "r²SCAN+U+rVV10 by independent particles, moved to HSE06's gap, without excitons, local fields, phonons or spin–orbit coupling", "program": "dft", "known_error": "We have no test on magnets, and in our tests on 54 other crystals with direct gaps over 1.2 eV, it missed the refractive index measured below the gap by 3% on average."}, "notes": ["In a magnet one shift for all transitions is crude, and those within an ion's own shell, which colour many such crystals, are missing.", "The onsets share the error of HSE06's gap. In our tests on 44 magnetic insulators of 3d metals, HSE06 missed the measured gap, mostly an edge of absorption, by 0.7 eV on average, and was usually too wide.", "Coordinates of k are in the reciprocal axes of the conventional cell.", "The remaining notes are on the crystal's structure and ground state.", "In our tests on oxides, the gap in r²SCAN with a U missed measured ones by 0.5 eV on average, and was about as often too wide as too narrow.", "r²SCAN+U+rVV10 can choose the wrong magnetic order, or give one to a crystal that really has none."], "caution": "Some of these results are doubtful; see the notes after them.", "values": {"refractive_index_at_long_wavelengths": 1.72, "electronic_permittivity": 2.96, "refractive_index_at_589_nm": 1.82, "refractive_index_at_589_nm_by_polarisation": {"across c": 1.82, "along c": 1.8}, "birefringence_at_long_wavelengths": 0.01, "birefringence_at_589_nm": 0.02, "abbe_number": 7.9, "onset_of_direct_absorption_at_1_per_μm_eV": 2.98, "onset_above_band_gap_eV": 0.03, "onset_of_direct_absorption_at_10_per_μm_eV": 3.17, "direct_absorption_at_589_nm_per_μm": 0, "efficiency_of_an_ideal_solar_cell_0.5_μm_thick_by_direct_absorption_percent": 4.4}, "structure": {"cell": {"a": 11.507, "c": 14.278}, "sites": [["Fe", "9d", 0.5, 0, 0.5], ["H", "18f", 0.0239, 0.2267, 0.039], ["H", "18f", 0.0626, 0.1718, 0.1297], ["C", "18f", 0.0296, 0.4324, 0.9791], ["C", "18f", 0.0571, 0.5647, 0.9468], ["O", "18f", 0.0125, 0.8336, 0.9067], ["O", "18f", 0.0168, 0.6184, 0.3785], ["O", "18f", 0.0251, 0.8187, 0.2156]], "relaxed_in": "r²SCAN+U+rVV10 (U = 2.5 eV on Fe)", "starting_structure": "a measured one from the Crystallography Open Database"}, "ground_state": {"method": "r²SCAN+U+rVV10", "program": "dft", "energy_above_hull_meV_per_atom": 213, "magnetic_order": "ferrimagnetic", "kind_of_order_is_decided_in_this_method": false}, "notes_on_the_results": {"notes": ["Every transition is moved up by 0.60 eV, which makes the least direct gap 2.97 eV, as in HSE06. That is also its band gap, to within 0.02 eV.", "The transition across r²SCAN+U+rVV10's least direct gap, at the zone-boundary point k = (0, 0, 1.5), is weak: its Kane energy 2|p|²/m is 0.72 eV, as a mean over polarisations (1.1 across c and 0.01 along c). That is summed over the 3 transitions within about 0.03 eV of the lowest. The first transition at that point whose mean Kane energy is 1 eV or more lies 1.27 eV higher.", "Some polarisation reaches 1 per μm at 2.97 eV, and at 3.15 eV all of them do, a spread of 0.18 eV. By axis, it is first reached at 2.97 eV across c and 3.15 eV along c.", "Up to 10 eV, the mean ε₂, smoothed, has peaks of 2.8 at 3.4 eV, 7.0 at 4.6 eV, 0.65 at 6.0 eV and 2.9 at 7.9 eV.", "Sunlight (AM1.5G) offers 2.2 mA/cm² above the band gap of 2.95 eV, of which a film 500 nm thick on a mirror, with no reflection at its front, absorbs 1.8. With only the radiative loss of a perfect absorber with that gap, a film's efficiency would be 4.4%.", "The order of its spins splits polarisations that the given structure makes alike, so the spread of the onsets is unsure, and the birefringence may owe something to that order.", "The remaining notes are on the crystal's structure and ground state.", "The magnetic order is undecided, since the lowest states are too close to rank with confidence.", "The gap depends on the order: in r²SCAN+U+rVV10 and on the same k-points, another state, with opposed spins and no net moment, has a gap that is 0.18 eV wider."]}, "run_times": {"this_property": ["HSE06 single point with band energies (45 atoms, 3×3×3 k-mesh, bands at 7 k-points, spin-polarised): 3.0 min on 32 vCPUs (AMD EPYC).", "r²SCAN+U+rVV10 single point with independent-particle optics, 2 runs (45 atoms, 100 k-points, spin-polarised): 5.3 min (1 k-point for the optics, 77 empty bands) and 63 min (138 empty bands) on 16 vCPUs (AMD EPYC).", "Together these used 20 vCPU-hours."]}}